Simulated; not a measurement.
{"material": "an amorphous solid of 5.0% H, 53.5% N, 41.5% Si by atoms, at 2.8 g/cm³", "nominal_atomic_percent": {"H": 5.0, "N": 53.55, "Si": 41.46}, "how_its_cells_were_made": "Learned potentials (NEPs) cooled 6 melts of about 104 atoms (starting temperature 4000 K) at 8.8 to 140 K/ps, at the stated density. Of several coolings of each, the amorphous one of lowest energy was annealed by the learned potential PET-MAD. The amorphous ones were 2 from NEP89 and 4 from the NEP fitted to PBEsol. VASP, in r²SCAN+rVV10 without spin, then relaxed each glass's atoms at 0 K. Springs hindered gas molecules from forming while it was hot. The density is an input. So fast a quench leaves far more dangling bonds than a real film has, and the composition may really crystallise or unmix.", "cell": "Number 4 of 6. One cell's values scatter about the glass's.", "atoms_in_the_cell": {"H": 6, "N": 56, "Si": 43}, "structure": {"method": "A learned potential's quench, last relaxed in r²SCAN+rVV10 by our DFT code.", "cubic_cell_side_angstrom": 10.582, "positions_angstrom": {"H": [[8.84, 6.27, 8.19], [1.24, 3.76, 0.25], [5.91, 5.73, 8.65], [3.06, 9.17, 2.06], [4.2, 8.93, 4.58], [9.68, 6.96, 9.88]], "N": [[10.37, 7.47, 4.15], [7.28, 2.05, 9.95], [3.2, 0.83, 6.12], [6.36, 3.66, 4.79], [3.9, 5.71, 4.28], [8.38, 6.93, 5.81], [0.47, 1.95, 6.18], [6.56, 10.02, 10.18], [7.25, 9.42, 5.49], [3.76, 6.17, 7.16], [5.37, 6.32, 1.87], [5.54, 1.34, 1.47], [2.13, 9.58, 1.93], [5.47, 2.17, 6.34], [5.34, 9.06, 1.82], [10.34, 4.7, 5.06], [3.84, 10.34, 10.13], [5.23, 10.26, 7.61], [9.52, 0.3, 4.13], [7.5, 3.29, 2.18], [0.78, 9.31, 9.96], [3.7, 5.68, 10.09], [9.52, 2.88, 8.37], [7.53, 8.53, 8.09], [1.08, 4.76, 0.27], [0.25, 0.76, 1.27], [8.31, 4.74, 10.11], [2.85, 1.69, 1.11], [3.87, 4.05, 2.13], [9.52, 6.17, 1.77], [1.45, 6.67, 5.84], [1.36, 4.12, 7.32], [1.43, 5.4, 3.06], [4.24, 1.88, 3.72], [7.34, 7.43, 0.29], [8.11, 4.37, 6.65], [1.43, 7.09, 0.87], [2.59, 9.19, 7.85], [3.71, 8.56, 5.39], [1.53, 6.73, 8.69], [2.33, 3.48, 4.74], [1.12, 9.7, 5.53], [10.34, 8.29, 7.3], [7.94, 0.72, 6.94], [9.2, 0.4, 9.55], [4.2, 2.09, 8.85], [5.79, 7.0, 4.89], [5.67, 3.92, 0.14], [9.99, 8.93, 1.87], [1.6, 1.1, 3.74], [6.58, 3.59, 8.19], [1.35, 1.5, 9.22], [5.02, 7.99, 9.13], [8.15, 0.53, 1.65], [6.92, 1.18, 4.05], [7.64, 7.8, 3.1]], "Si": [[1.11, 8.43, 8.5], [0.24, 0.39, 10.11], [5.22, 10.28, 0.73], [0.45, 0.61, 4.96], [5.46, 5.89, 3.56], [4.63, 5.09, 0.9], [4.48, 1.21, 7.26], [8.01, 0.33, 5.07], [2.71, 9.71, 6.19], [0.43, 8.13, 5.67], [0.63, 2.6, 7.93], [3.02, 1.29, 9.95], [1.78, 0.66, 2.07], [7.25, 7.83, 4.81], [2.02, 6.06, 10.2], [7.35, 3.62, 0.47], [8.7, 6.33, 0.19], [8.78, 7.54, 7.38], [9.32, 7.62, 2.76], [2.01, 5.83, 7.28], [4.59, 6.37, 8.71], [4.18, 2.31, 2.02], [0.66, 6.02, 4.44], [7.82, 0.47, 10.57], [7.27, 4.48, 3.57], [8.54, 1.5, 8.39], [2.89, 4.61, 3.51], [0.63, 5.74, 1.59], [0.9, 3.58, 5.69], [0.97, 8.71, 1.02], [4.13, 9.38, 8.71], [4.17, 6.89, 5.55], [7.03, 1.56, 2.39], [6.68, 8.39, 9.59], [9.62, 10.56, 2.31], [6.59, 3.52, 6.49], [5.66, 2.83, 9.4], [8.27, 4.16, 8.38], [8.71, 5.24, 5.34], [6.87, 9.85, 7.13], [2.85, 1.83, 4.69], [6.36, 7.77, 1.76], [5.63, 2.13, 4.67]]}}, "density": {"method": "It's an input.", "g_per_cm3": 2.8}, "pressure": {"method": "The static pressure at that density, in r²SCAN+rVV10 by our DFT code.", "known_error": "It was within 1.5 GPa of VASP's in 19 films. It depends on the quench, and isn't a prediction of a deposited film's stress.", "gpa": -4.1}, "thermal_conductivity": {"method": "Calculated by the harmonic theory of Allen and Feldman, in r²SCAN+rVV10 without spin, by our plane-wave PAW DFT code. That relaxed the cell's atoms again at its volume, to 0.003 eV/Å, and found its force constants by perturbation theory, at 500 eV and the k-point (¼, ¼, ¼). They were interpolated to 4×4×4 wavevectors, with the long-ranged forces of the Born charges. A mode's diffusivity sums its couplings to the others by the heat flux, and we gave that sum's delta function a Gaussian's standard deviation of 1.8 meV, which is four spacings of the lower half of the modes. The modes have Bose–Einstein statistics, and the structure is frozen at every temperature. Anharmonicity, the long free paths of sound waves, any electrons' heat and a film's interfaces are left out.", "known_error": "It failed its check, and can read far too low. For 17 films of silicon nitride, silicon and carbon at room temperature, it gave a median 0.7 of the measured value, and 0.4 to 1.0 for eight in ten. It told them apart no better than one constant does. Hydrogenated silicon came out at a third of the measured value, and a bulk diamond-like carbon at under a tenth. Three carbon films read 0.8 to 1.5 at room temperature, and 0.4 to 0.9 at 100 K.", "cautions": ["Some of these results are doubtful; see the notes after them."], "at_300_k_w_per_m_k": 1.37, "along_x_y_and_z_at_300_k_w_per_m_k": [1.32, 1.16, 1.63], "by_temperature_w_per_m_k": {"100 K": 0.484, "150 K": 0.798, "200 K": 1.05, "250 K": 1.23, "300 K": 1.37, "400 K": 1.56, "500 K": 1.67, "600 K": 1.74}, "notes_on_the_results": {"cautions": ["In this cell, halving or doubling the Gaussian changes the value at 100 K by 22%."]}}, "dielectric_response": {"method": "Perturbation theory in r²SCAN+rVV10 by our DFT code, on a shifted 2×2×2 mesh, with the ions' part from the harmonic modes at Γ. One soft mode can dominate that part in a cell.", "known_error": "These weren't checked against measurements, and defect levels in a quenched cell's gap can inflate them. In 16 cells the electronic constant was a median 7% above that of a method in VASP, and the static one 11%.", "electronic_dielectric_constant": 4.07, "static_dielectric_constant": 7.76, "mean_born_charges_e": {"H": -0.08, "N": -2.45, "Si": 3.2}}, "run_times": ["r²SCAN+rVV10 relaxation, perturbation theory with a field and Allen–Feldman sums in our DFT code (105 atoms): 699 s on 16 vCPUs (AMD EPYC)."]}